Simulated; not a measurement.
{"formula": "Ti5Ge3", "space_group": "P6_3/mcm", "property": "relaxed structure and ground state", "method": {"name": "r²SCAN", "program": "VASP 6.6.1", "in_general": "The crystal is relaxed with density functional theory in VASP, a plane-wave PAW code, using r²SCAN, a meta-GGA functional, with spin. DFT starts from a learned potential's guess (PET-MAD or PET-OMat) where that lies near the starting structure, and from the starting structure too where the guess goes far. A few collinear magnetic orders are tried wherever a moment survives, and the relaxation keeps the starting symmetry unless such an order lowers it. All this is at 0 K, for perfectly ordered crystals, without zero-point energy, spin–orbit coupling, a Hubbard U or long-range dispersion forces. VASP gives the energies, forces and stresses, and our own optimiser moves the atoms and the cell, with the stress corrected for the finite cutoff."}, "values": {"volume_Å3_per_atom": 16.02, "density_g_per_cm3": 5.92, "formation_energy_eV_per_atom": -0.753, "cohesive_energy_eV_per_atom": 5.12, "band_gap_eV": 0.0, "magnetic_order": "none"}, "structure": {"cell": {"a": 7.55, "c": 5.194}, "sites": [["Ti", "4d", "1/3", "2/3", 0], ["Ti", "6g", 0.2512, 0, 0.25], ["Ge", "6g", 0.6109, 0, 0.25]], "relaxed_in": "r²SCAN", "starting_structure": "a measured one from the Crystallography Open Database", "before_relaxation": {"space_group": "P6_3/mcm", "cell": {"a": 7.537, "c": 5.223}, "sites": [["Ti", "4d", "1/3", "2/3", 0], ["Ti", "6g", 0.23, 0, 0.25], ["Ge", "6g", 0.6, 0, 0.25]]}}, "measured": ["Measured at an unlisted temperature: a = 7.537 Å and c = 5.223 Å (Journal of Metals 3, 772, 1951; COD 1539020). The relaxed volume is 0.2% smaller. In the measured cell, the relaxed fractional coordinates put every atom within 0.16 Å of its measured place."], "notes_on_the_results": {"notes": ["Relaxed Ti₅Ge₃: space group P6_3/mcm, 16 atoms in the primitive cell, 16.02 Å³ per atom, 5.92 g/cm³", "Neighbours: Ti1 has 8 Ti (2 at 2.60 and 6 at 3.16 Å) and 6 Ge at 2.67 Å. Ti2 has 5 Ge (2 at 2.58, 1 at 2.72 and 2 at 2.80 Å) and 10 Ti (4 at 3.16, 4 at 3.22 and 2 at 3.29 Å). Ge has 9 Ti at 2.58 to 2.80 Å and 2 Ge at 3.09 Å.", "Formation energy: −0.753 eV per atom, from ω-Ti (space group P6/mmm, lower in r²SCAN than its usual form) and Ge (space group Fd-3m).", "Cohesive energy: 5.12 eV per atom, from free atoms. The elements' own are Ti 4.67, Ge 3.87. These all leave out spin–orbit coupling, which usually lowers a free atom's energy more than a bound one's, and so would probably lower the crystal's cohesive energy by up to about 0.07 eV per atom.", "Magnetism: no moments.", "This is the lowest state found from two collinear starts. On the structure relaxed from parallel spins, rougher runs with fewer k-points give the states these energies in meV per magnetic atom: parallel, −2.0; no moments, 0. With each relaxed and with the full k-points, none of them keeps its moments. The atoms that count as magnetic here are 2/5 of the Ti.", "Band gap (r²SCAN): none, so it is a metal. The density of states at the Fermi level, averaged over about 0.1 eV, is 0.55 per eV per atom."]}, "run_times": {"this_calculation": ["VASP, r²SCAN single point, 4 runs (16 atoms): from 8.0 min (150 k-points, light settings) to 21 min (216 k-points) on 4 vCPUs (AMD EPYC), summing to 56 min.", "VASP, r²SCAN single point, 2 runs (16 atoms, 216 k-points, spin-polarised): 17 to 20 min each on 16 vCPUs (AMD EPYC).", "The learned potential PET-OMat, finite-difference Hessian to precondition DFT's relaxation, 2 runs (16 atoms): 10 to 18 s each on 4 vCPUs (AMD EPYC).", "VASP, r²SCAN relaxation, 2 runs (16 atoms): 8.4 min (96 k-points, 3 steps) and 14 min (216 k-points, 2 steps) on 16 vCPUs (AMD EPYC).", "VASP, r²SCAN single point with band energies (16 atoms, 216 k-points, bands at 68 k-points): 19 min on 16 vCPUs (AMD EPYC).", "Together these used 24 vCPU-hours."]}}